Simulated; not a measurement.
{"formula": "MnNi4Pt4", "space_group": "I4/mmm", "property": "plasma frequency and Fermi velocity", "method": {"name": "r²SCAN", "program": "The DFT code and BoltzTraP2 26.3.1", "known_error": "In our tests on 28 metals, its plasma frequencies missed the measured ones by 13% in the median and were mostly too high, most of all in the magnets Fe and FeSn, at 1.7 and 2.6 times the measured."}, "notes": ["BoltzTraP2 interpolated the bands from 210 irreducible k-points. The sums over the Fermi surface are at 300 K, without spin–orbit coupling. The plasma frequency is Drude's, unscreened. All electrons are taken to have one mean free path λ, which isn't calculated. Correlations that make electrons heavier are left out.", "These are the figures of the magnetic order that is given, and can change much with that order.", "The remaining notes are on the crystal's structure and ground state.", "r²SCAN can give a metal moments that are too large, or that the real one lacks, and can choose the wrong order."], "structure": {"cell": {"a": 7.923, "c": 3.772}, "sites": [["Mn", "2a", 0, 0, 0], ["Ni", "8h", 0.336, 0.336, 0], ["Pt", "8i", 0.3213, 0, 0]], "relaxed_in": "r²SCAN", "starting_structure": "a calculated one from the Alexandria database"}, "values": {"plasma_frequency_eV": 5.28, "rms_fermi_velocity_1e5_m_per_s": 4.33, "resistivity_times_mean_free_path_1e-16_ohm_m2": 9.68, "lowest_plasma_frequency_eV": 5.23, "highest_plasma_frequency_eV": 5.38, "resistivity_times_mean_free_path_along_best_axis_1e-16_ohm_m2": 9.13, "resistivity_times_mean_free_path_along_worst_axis_1e-16_ohm_m2": 9.98, "spin_polarisation_of_current_percent": 48}, "ground_state": {"method": "r²SCAN", "program": "dft", "energy_above_hull_meV_per_atom": 34, "magnetic_order": "ferromagnetic"}, "notes_on_the_results": {"notes": ["The plasma frequency is 5.23 eV in the ab plane and 5.38 along c, with a root mean square of 5.28.", "The resistivity times λ is 9.98 × 10⁻¹⁶ Ω m² in the ab plane and 9.13 along c, with a harmonic mean of 9.68.", "The mean plasma frequency is 4.54 eV for the majority spin and 2.70 eV for the minority spin, which add in squares. In these sums the two spins have 0.19 and 0.56 states per eV and atom, with root-mean-square velocities of 7.42 and 2.55 × 10⁵ m/s. With one relaxation time, the current's spin polarisation is 48%, in favour of the majority spin."]}, "run_times": {"this_property": ["r²SCAN single point with band energies, 3 runs (9 atoms, 1,029 k-points, spin-polarised): from 19 s (bands at 210 k-points) to 35 s (bands at 320 k-points) on 16 vCPUs (AMD EPYC), summing to 74 s.", "BoltzTraP2, band interpolation and Boltzmann transport, 2 runs (9 atoms): 30 s (18 bands, 210 irreducible k-points) and 31 s (17 bands, 78 irreducible k-points) on 4 vCPUs (AMD EPYC).", "Together these used 24 vCPU-minutes."]}}